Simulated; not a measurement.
{"formula": "RbMgZnF6", "space_group": "Imma", "property": "Bader charges", "method": {"name": "r²SCAN, with Bader's analysis of the density", "program": "our DFT code", "known_error": "In our tests on over 100 crystals, our DFT code's and VASP's mean charges of an element differed by 0.01 e in the median, and by about 0.3 e at most, in perchlorates, where our DFT code's match a calculation with all the electrons."}, "notes": ["Sites are numbered by element in the order of the structure's list, and are given only where an element's atoms differ by 0.05 e or more.", "A Bader charge is not an oxidation state: in a salt it's usually smaller, and in an alloy it also counts how the atoms share the space.", "Our own script averages the atoms' charges, and gives any maximum of the density on a bond between two like atoms of a non-metal or metalloid to those atoms.", "Electrons between the atoms, as in an electride, count as an atom's unless the density has a maximum there.", "The remaining notes are on the crystal's structure and ground state.", "Without a U, r²SCAN can turn an insulating oxide or halide with moments into a metal.", "r²SCAN can give a metal moments that are too large, or that the real one lacks, and can choose the wrong order."], "structure": {"cell": {"a": 7.109, "b": 7.366, "c": 10.1}, "sites": [["Rb", "4e", 0, 0.25, 0.6181], ["Mg", "4c", 0.25, 0.25, 0.25], ["Zn", "4a", 0, 0, 0], ["F", "4e", 0, 0.25, 0.3252], ["F", "4e", 0, 0.25, 0.9339], ["F", "16j", 0.1935, 0.0485, 0.1254]], "relaxed_in": "r²SCAN", "starting_structure": "a calculated one from the Alexandria database"}, "values": {"mean_charges_e": {"Rb": 0.94, "Mg": 1.79, "Zn": 1.73, "F": -0.74}, "charges_of_unlike_sites_e": {"F1": -0.85, "F2": -0.7, "F3": -0.73}, "mean_basin_volumes_Å3": {"Rb": 29.6, "Mg": 4.4, "Zn": 7.2, "F": 15.1}}, "ground_state": {"method": "r²SCAN", "program": "our DFT code", "energy_above_hull_meV_per_atom": 29, "magnetic_order": "ferromagnetic"}, "run_times": {"this_property": ["Our DFT code, r²SCAN single point with Bader charges (18 atoms, 384 k-points, spin-polarised): 54 s on 16 vCPUs (Intel Xeon)."]}}